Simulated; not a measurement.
{"formula": "CaAu8Sb3", "space_group": "P1", "property": "electric field gradients and quadrupole couplings", "method": {"name": "r²SCAN", "program": "dft", "known_error": "These runs use's own PAW data, which differ from the ground state's."}, "notes": ["The gradients are for atoms at rest. Vzz is the tensor's principal value of largest size. A coupling is the size of eQVzz/h, for the isotope's tabulated quadrupole moment Q (Stone, IAEA, INDC(NDS)-0833, 2021). A site's number counts its element's sites in the structure's order.", "Spin–orbit coupling is left out, which can move the gradients at and beside Au and Sb. In our tests it moved some heavy elements' by next to nothing, and Bi's in Bi₂Se₃ by over half."], "caution": "Some of these results are doubtful; see the notes after them.", "structure": {"cell": {"a": 5.608, "b": 5.665, "c": 9.664, "alpha": 72.96, "beta": 72.79, "gamma": 60.1}, "sites": [["Ca", "1a", 0, 0, 0], ["Au", "1a", 0.0264, 0.4364, 0.6803], ["Au", "1a", 0.0963, 0.2051, 0.4309], ["Au", "1a", 0.4444, 0.8729, 0.6604], ["Au", "1a", 0.4657, 0.3976, 0.2055], ["Au", "1a", 0.463, 0.9077, 0.1925], ["Au", "1a", 0.6438, 0.6771, 0.9312], ["Au", "1a", 0.8586, 0.0106, 0.7137], ["Au", "1a", 0.989, 0.4312, 0.1417], ["Sb", "1a", 0.3694, 0.402, 0.8567], ["Sb", "1a", 0.4969, 0.5036, 0.4757], ["Sb", "1a", 0.8354, 0.8818, 0.3896]], "relaxed_in": "r²SCAN", "starting_structure": "a calculated one from the Alexandria database"}, "values": {"sites": {"Ca": {"Vzz_1e21_V_per_m2": -0.54, "asymmetry": 0.47, "isotope": "43Ca", "quadrupole_coupling_size_MHz": 0.537, "highest_NQR_line_MHz": 0.113}, "Au1": {"Vzz_1e21_V_per_m2": -13.8, "asymmetry": 0.43, "Vzz_axis": "at 70° to its shortest bond (to Sb)", "isotope": "197Au", "quadrupole_coupling_size_MHz": 182, "highest_NQR_line_MHz": 93.9}, "Au2": {"Vzz_1e21_V_per_m2": -19.4, "asymmetry": 0.25, "Vzz_axis": "at 26° to its shortest bond (to Au)", "isotope": "197Au", "quadrupole_coupling_size_MHz": 257, "highest_NQR_line_MHz": 130}, "Au3": {"Vzz_1e21_V_per_m2": -12.3, "asymmetry": 1.0, "isotope": "197Au", "quadrupole_coupling_size_MHz": 163, "highest_NQR_line_MHz": 94.0}, "Au4": {"Vzz_1e21_V_per_m2": -20.7, "asymmetry": 0.37, "Vzz_axis": "at 32° to its shortest bond (to Au)", "isotope": "197Au", "quadrupole_coupling_size_MHz": 273, "highest_NQR_line_MHz": 140}, "Au5": {"Vzz_1e21_V_per_m2": -21.8, "asymmetry": 0.21, "Vzz_axis": "at 29° to its shortest bond (to Au)", "isotope": "197Au", "quadrupole_coupling_size_MHz": 288, "highest_NQR_line_MHz": 145}, "Au6": {"Vzz_1e21_V_per_m2": -23.7, "asymmetry": 0.67, "Vzz_axis": "at 41° to its shortest bond (to Au)", "isotope": "197Au", "quadrupole_coupling_size_MHz": 313, "highest_NQR_line_MHz": 168}, "Au7": {"Vzz_1e21_V_per_m2": -19.4, "asymmetry": 0.61, "Vzz_axis": "at 68° to its shortest bond (to Sb)", "isotope": "197Au", "quadrupole_coupling_size_MHz": 257, "highest_NQR_line_MHz": 136}, "Au8": {"Vzz_1e21_V_per_m2": -26.0, "asymmetry": 0.75, "Vzz_axis": "at 20° to its shortest bond (to Au)", "isotope": "197Au", "quadrupole_coupling_size_MHz": 344, "highest_NQR_line_MHz": 187}, "Sb1": {"Vzz_1e21_V_per_m2": 10.3, "asymmetry": 0.22, "isotope": "121Sb", "quadrupole_coupling_size_MHz": 136, "highest_NQR_line_MHz": 40.3}, "Sb2": {"Vzz_1e21_V_per_m2": 4.51, "asymmetry": 0.46, "isotope": "121Sb", "quadrupole_coupling_size_MHz": 59.2, "highest_NQR_line_MHz": 17.1}, "Sb3": {"Vzz_1e21_V_per_m2": -15.4, "asymmetry": 0.3, "isotope": "121Sb", "quadrupole_coupling_size_MHz": 203, "highest_NQR_line_MHz": 59.8}}}, "ground_state": {"method": "r²SCAN", "program": "dft", "energy_above_hull_meV_per_atom": 98, "magnetic_order": "none"}, "notes_on_the_results": {"notes": ["By Löwdin's projections in the DFT code, Au5's d orbitals hold 9.73 electrons, and dxy + dx²−y² − (dxz + dyz)/2 − dz² is +0.01, with z along the axis of Vzz; Au6's d orbitals hold 9.72 electrons, and dxy + dx²−y² − (dxz + dyz)/2 − dz² is +0.02, with z along the axis of Vzz; Au8's d orbitals hold 9.72 electrons, and dxy + dx²−y² − (dxz + dyz)/2 − dz² is +0.01, with z along the axis of Vzz. These counts move charge from anions to cations, so they compare only between sites with like neighbours, and to about 0.03 electron. A positive imbalance makes Vzz more positive, but uneven p orbitals, which aren't counted, often outweigh it.", "The gradient at Au1, Au2, Au3, Au4, Au5, Au6, Au7 and Au8 is less sure than the known error says. Those of linear gold(I) were 11 to 38% too small, and those of square-planar gold(III) up to 1.9 mm/s off, most of all where the measured one is near zero.", "At Ca, Sb1, Sb2 and Sb3, a coarser mesh of k-points may change the gradient by up to a quarter, or by 0.04 × 10²¹ V/m² where it is small.", "Where the asymmetry is near 1, Vzz's sign and axis say little."]}, "run_times": {"this_property": ["r²SCAN single point with electric field gradients (12 atoms, 792 k-points): 75 s on 16 vCPUs (Intel Xeon).", "r²SCAN single point with electric field gradients on a coarser k-mesh as a check (12 atoms, 405 k-points): 2.0 min on 16 vCPUs (Intel Xeon).", "r²SCAN single point (12 atoms, 405 k-points): 1.9 min on 16 vCPUs (Intel Xeon).", "Together these used 83 vCPU-minutes."]}}